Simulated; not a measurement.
{"formula": "Ag3CrSe4", "space_group": "P-43m", "property": "magnetic ground state among collinear orders", "method": {"name": "r²SCAN+rVV10", "program": "dft", "known_error": "On metals of V to Ni other than oxides and halides in our tests, it told rightly whether a magnet has a net moment or is an antiferromagnet in 82 of 96, made strong magnets' net moments 14% too large on average, and gave moments to 13 of 22 that have no magnetic order. Its competing phases and elements may have used any of our builds. Put on one zero, their energies agreed within 0.13 meV per atom in nine of ten, but about one magnetic run in fifty ended in another state."}, "notes": ["The moments are spins alone, and a site's is that within a sphere whose radius is about 0.4 of its atom's shortest bond.", "The polarisation is averaged over about 0.1 eV.", "Moments that are too large can reverse the polarisation's sign, as they do in iron.", "In our tests, without rVV10, r²SCAN made most magnetic metals' net moments too large, a few by over half. A weak moment can be several times too large, and even a large one may not be real.", "Without a U, r²SCAN+rVV10 can turn an insulating sulfide or selenide with moments into a metal, as r²SCAN did GaV₄S₈ in our tests, though most such metals had no gap in HSE06 either."], "caution": "Some of these results are doubtful; see the notes after them.", "values": {"magnetic_order": "ferromagnetic", "kind_of_order_is_decided_in_this_method": false, "net_moment_μB_per_formula_unit": 1.22, "magnetisation_T": 0.062, "site_moments_μB": {"Ag": -0.07, "Cr": 2.05, "Se": -0.13}, "spin_polarisation_at_fermi_level_percent": 47, "list_of_orders": [{"order": "parallel spins", "energy_meV_per_magnetic_atom": 0}, {"order": "spins opposed in 1/6 of the Cr–Cr pairs at 6.13 Å", "energy_meV_per_magnetic_atom": 8.1}, {"order": "spins opposed in 1/3 of the Cr–Cr pairs at 6.13 Å", "energy_meV_per_magnetic_atom": 31}, {"order": "spins opposed in 2/3 of the Cr–Cr pairs at 6.13 Å", "energy_meV_per_magnetic_atom": 54}, {"order": "spins opposed in all of the Cr–Cr pairs at 6.13 Å", "energy_meV_per_magnetic_atom": 78}]}, "structure": {"cell": {"a": 6.131}, "sites": [["Ag", "3c", 0, 0.5, 0.5], ["Cr", "1b", 0.5, 0.5, 0.5], ["Se", "4e", 0.2761, 0.2761, 0.2761]], "relaxed_in": "r²SCAN+rVV10", "starting_structure": "a calculated one, made by putting other elements into a structure from the Materials Project or the Crystallography Open Database and relaxing it with the learned potential PET-OMat"}, "ground_state": {"method": "r²SCAN+rVV10", "program": "dft", "energy_above_hull_meV_per_atom": 203}, "notes_on_the_results": {"notes": ["By their coarse meshes of k-points, the list's energies can be several meV off.", "The magnetic order is undecided, since the orders that were compared may have ended in different structures or states. The values are for the one that ends lowest.", "This is the lowest state found from 13 collinear starts. The list's distances and energies, per Cr, are from rougher runs with fewer k-points, on the structure relaxed from parallel spins. With the two compared states relaxed and with the full k-points, the best other state of short period (spins opposed in 1/3 of the pairs at 6.13 Å) lies 43 meV per Cr higher. An order that turns over less often, as with two layers up and two down, or unevenly, as with one spin in four, lies closer to parallel spins, at +17.5 meV per Cr with the full k-points, but isn't counted as the best other state. The list leaves out the state without moments, which lies at +757.", "The spins lie far apart for so large a coupling. So the final difference probably comes from a distortion or a state that only one of the orders reached.", "It isn't a half-metal: the minority spin has a gap of 1.87 eV, but the Fermi level lies 0.15 eV below it."]}}